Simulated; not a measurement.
{"formula": "Rb2Ni(SO4)2·6H2O", "space_group": "P2_1/c", "property": "refractive index and optical absorption", "method": {"name": "r²SCAN+U by independent particles, moved to HSE06's gap, without excitons, local fields, phonons or spin–orbit coupling", "program": "dft", "known_error": "We have no test on magnets, and in our tests on 54 other crystals with direct gaps over 1.2 eV, it missed the refractive index measured below the gap by 3% on average."}, "notes": ["In a magnet one shift for all transitions is crude, and those within an ion's own shell, which colour many such crystals, are missing.", "The onsets share the error of HSE06's gap. In our tests on 44 magnetic insulators of 3d metals, HSE06 missed the measured gap, mostly an edge of absorption, by 0.7 eV on average, and was usually too wide.", "The remaining notes are on the crystal's structure and ground state.", "In our tests on oxides of divalent Mn or Ni, the gap in r²SCAN with a U was mostly too narrow, by up to 1.8 eV.", "r²SCAN+U can choose the wrong magnetic order, or give one to a crystal that really has none."], "caution": "Some of these results are doubtful; see the notes after them.", "structure": {"cell": {"a": 6.234, "b": 12.349, "c": 9.077, "beta": 105.95}, "sites": [["Rb", "4e", 0.3477, 0.1513, 0.633], ["Ni", "2a", 0, 0, 0], ["H", "4e", 0.009, 0.6856, 0.645], ["H", "4e", 0.0731, 0.596, 0.772], ["H", "4e", 0.0855, 0.1254, 0.244], ["H", "4e", 0.3159, 0.0922, 0.2129], ["H", "4e", 0.3202, 0.6423, 0.5262], ["H", "4e", 0.3389, 0.557, 0.4046], ["S", "4e", 0.2702, 0.6376, 0.0958], ["O", "4e", 0.0247, 0.1108, 0.8315], ["O", "4e", 0.0576, 0.6761, 0.1222], ["O", "4e", 0.16, 0.1125, 0.1636], ["O", "4e", 0.2252, 0.571, 0.9554], ["O", "4e", 0.2993, 0.5648, 0.5014], ["O", "4e", 0.3944, 0.5704, 0.2278], ["O", "4e", 0.4109, 0.732, 0.0827]], "relaxed_in": "r²SCAN+U (U = 2.4 eV on Ni)", "starting_structure": "a measured one from the Crystallography Open Database"}, "values": {"refractive_index_at_long_wavelengths": 1.51, "electronic_permittivity": 2.28, "refractive_index_at_589_nm": 1.52, "refractive_index_at_589_nm_by_polarisation": {"nearly perpendicular to the bc plane": 1.51, "along b": 1.52, "at 4° from c": 1.52}, "birefringence_at_long_wavelengths": 0.011, "birefringence_at_589_nm": 0.011, "abbe_number": 84, "onset_of_direct_absorption_at_1_per_μm_eV": 6.63, "onset_above_band_gap_eV": 0.29, "onset_of_direct_absorption_at_10_per_μm_eV": 8.99, "direct_absorption_at_589_nm_per_μm": 0, "efficiency_of_an_ideal_solar_cell_0.5_μm_thick_by_direct_absorption_percent": 0.0}, "measured": ["Measured: refractive index 1.4961 (at 589 nm, middle principal value, 298 K).", "Measured: refractive index 1.511 (single crystal, at 486 nm, greatest principal value).", "Measured: refractive index 1.4951 (single crystal, at 486 nm, least principal value).", "Measured: refractive index 1.5052 (at 589 nm, greatest principal value, 298 K).", "Measured: refractive index 1.5165 (single crystal, at 431 nm, greatest principal value).", "Measured: refractive index 1.4895 (at 589 nm, least principal value, 298 K).", "Measured: size of the birefringence 0.0157 (monoclinic Tutton's salt, single crystal, at 589 nm)."], "ground_state": {"method": "r²SCAN+U", "program": "dft", "energy_above_hull_meV_per_atom": 0, "magnetic_order": "ferromagnetic", "kind_of_order_is_decided_in_this_method": false}, "notes_on_the_results": {"notes": ["Every transition is moved up by 1.31 eV, which makes the least direct gap 6.53 eV, as in HSE06. The band gap in HSE06 is 6.34 eV, and without a phonon or the flip of a spin nothing is absorbed between the two.", "The transition across r²SCAN+U's least direct gap, at Γ, is forbidden or nearly so: its Kane energy 2|p|²/m is under 0.01 eV. The first transition at that point whose mean Kane energy is 1 eV or more lies 1.64 eV higher.", "Some polarisation reaches 1 per μm at 6.59 eV, but from 7.01 to 7.48 eV none does, and only at 7.65 eV do they all. The first polarisation lies nearly perpendicular to the ab plane and the last at 14° from a, 82° apart. In between, the strongest absorption falls back to 0.09 per μm, at 7.22 eV.", "Up to 14 eV, the mean ε₂, smoothed, has a peak of 2.1 at 10.7 eV.", "A weaker band lies below the main absorption, and the onset at 1 per μm may be either's.", "The remaining notes are on the crystal's structure and ground state.", "The magnetic order is undecided, since the lowest states are too close to rank with confidence."]}, "run_times": {"this_property": ["HSE06 single point with band energies (62 atoms, 12 k-points, bands at 8 k-points, spin-polarised): 99 s on 32 vCPUs (AMD EPYC).", "r²SCAN+U single point with independent-particle optics, 2 runs (62 atoms, 60 k-points, spin-polarised): 3.1 min (1 k-point for the optics, 114 empty bands) and 56 min (167 empty bands) on 16 vCPUs (AMD EPYC).", "Together these used 17 vCPU-hours."]}}